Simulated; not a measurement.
{"formula": "Zn3MnS4", "space_group": "P-43m", "property": "magnetocrystalline anisotropy and orbital moments", "method": {"name": "r²SCAN with spin–orbit coupling, in the projected form, by second variation", "program": "dft", "known_error": "On insulators with first-row d³ or high-spin d⁵ ions in our tests, it missed the measured anisotropy by up to 0.35 meV per magnetic atom. On eight of those in the DFT code, second variation missed by up to 0.13 meV, which was half of that crystal's measured value, and gave the wrong sign for one with a tiny anisotropy. r²SCAN has no unique form for spins that can tilt. On 60 random magnets with small cells, in the DFT code but with older PAW data and coarser k-meshes, the spin–orbit part in its multicollinear form, which we trust less, differed from the projected form's by a median of 21%, and had the other sign for 6. In the projected form, second variation came within 10% of self-consistent runs for 56 of the 58 of those that had both."}, "notes": ["The anisotropy is for 0 K, and includes the dipolar energy. We haven't tested the orbital moments against measurements.", "The remaining notes are on the crystal's structure and ground state.", "r²SCAN can choose the wrong magnetic order, or give one to a crystal that really has none."], "caution": "The crystal's structure or ground state is in some doubt; see the notes after the results.", "structure": {"cell": {"a": 5.44}, "sites": [["Zn", "3c", 0, 0.5, 0.5], ["Mn", "1a", 0, 0, 0], ["S", "4e", 0.2546, 0.2546, 0.2546]], "relaxed_in": "r²SCAN", "starting_structure": "a calculated one from the Alexandria database"}, "values": {"anisotropy_constant_MJ_per_m3": 0.033, "anisotropy_energy_meV_per_magnetic_atom": 0.033, "easy_axis": "a", "direction_is_clear_of_the_known_error": false, "orbital_moments_μB": {"spins along a": {"Mn": 0.005}, "spins along b": {"Mn": 0.005}}}, "ground_state": {"method": "r²SCAN", "program": "dft", "energy_above_hull_meV_per_atom": 17, "magnetic_order": "antiferromagnetic"}, "notes_on_the_results": {"notes": ["In the calculated order, spins are opposed in 2/3 of the Mn–Mn pairs at 5.44 Å and in 2/3 at 7.69 Å. The real crystal's pattern can be another.", "Spin–orbit coupling is added to the collinear state by second variation. In r²SCAN the spin moments within atomic spheres are Mn ±4.18 μB. Without spin–orbit coupling, and on a rough k-mesh, the gap is about 2.4 eV.", "The easy axis comes out as a. Spins at right angles to it, along b, cost 0.0331 meV per magnetic atom more, so K = 0.0329 MJ/m³, to within about 0.0004 from the k-points and their smearing. K is less than semilocal functionals usually miss by in an insulator, so which direction is easier isn't settled. The order has less symmetry than the crystal, and this is for the domain whose spins are reversed by the shortest step along b and kept by that along a.", "In meV per magnetic atom, the energy along b less that along a is made of +0.0021 from spin–orbit coupling in second variation and +0.0309 from the dipolar fields between the atoms (without a sample's shape). Half the change in each element's spin–orbit energy is Zn +0.0002, Mn +0.0020, S −0.0001. That splits what two elements cause together equally between them, and would add up to the first part if second order were exact.", "Orbital moments are means over a site's atoms, projected on orthogonalised (Löwdin) atomic orbitals, in second variation, and positive where parallel to the atom's spin.", "The dipolar part is summed over the spin density of the run without spin–orbit coupling. It leaves out each atom's field on itself, taking an atom to be all the points that lie nearest to it. With touching spheres as the atoms, it would be +0.0312 meV per magnetic atom, in place of +0.0309.", "In its projected form, r²SCAN sees the spin density only along the direction that is being tested, so a tilt of the spins away from that direction has no exchange field.", "The finest k-mesh has 360 points, with a smearing of 0.05 eV. The directions are compared by their free energies at that smearing. The PAW data and the cutoff, of 528 eV, are the defaults of the DFT code.", "The remaining notes are on the crystal's structure and ground state.", "Another structure of this formula, one from the Materials Project in space group P3m1, lies 6 meV per atom below the crystal.", "Without a U, the gap in r²SCAN of a compound with moments on an open d shell can be several times too narrow."]}, "run_times": {"this_property": ["r²SCAN single point (16 atoms, 45 k-points, spin-polarised): 26 s on 4 vCPUs (Intel Xeon).", "NumPy and SciPy, dipolar sum over the spin density: 16 s on 4 vCPUs (Intel Xeon).", "r²SCAN single point with force-theorem magnetic anisotropy, continued from the converged state (16 atoms, 45 k-points, 360-point k-mesh for the non-self-consistent bands, spin-polarised): 5.5 min on 4 vCPUs (Intel Xeon).", "Together these used 25 vCPU-minutes."]}}